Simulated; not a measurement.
{"formula": "C14H10BrN3", "space_group": "Cc", "property": "relaxed structure and formation energy", "method": {"name": "r²SCAN+rVV10", "program": "dft", "known_error": "On molecular and organic crystals with hydrogen in our tests, none with a Hubbard U, it put 14 formation energies 0.1 eV per atom below their measured enthalpies, and made volumes 5% too small, on average. Its competing phases and elements may have used any of our builds. Put on one zero, their energies agreed within 0.13 meV per atom in nine of ten, but about one magnetic run in fifty ended in another state."}, "notes": ["The hull is built from a list of measured and predicted phases of these elements, in the same method. Most of those were relaxed by a learned potential and then loosely by DFT, which in a few left the potential's cell as it was.", "The formation energy leaves out zero-point energy, which matters with so much hydrogen, and in our tests those of compounds rich in N–H bonds lay 0.06 to 0.19 eV per atom below their measured enthalpies.", "The cohesive energy is relative to free atoms, and not to free molecules.", "An organic compound can lie far above the hull and still keep, since its bonds change only over high barriers.", "The groups are judged by their atoms' distances, and leave out bonds to metals.", "A label such as C1 counts that element's sites, in the structure's order.", "The formation energy is relative to graphite, H₂ molecules, N₂ molecules and solid Br₂.", "Our list of phases has no other structure of this formula, so none was compared.", "In a crystal of molecules, the gap in r²SCAN+rVV10 was typically 35 to 45% narrower than by G₀W₀ in our tests."], "values": {"formation_energy_eV_per_atom": 0.079, "energy_above_hull_meV_per_atom": 311, "cohesive_energy_eV_per_atom": 5.18, "band_gap_eV": 2.18, "gap_is_direct": false, "least_direct_gap_eV": 2.34, "density_g_per_cm3": 1.66, "volume_Å3_per_atom": 10.73, "magnetic_order": "none", "covalent_groups_of_non_metals_per_formula_unit": {"C14H10BrN3": 1}, "dimensions_of_bonding": 0, "is_polar": true, "nearest_neighbours_Å": {"H–N": 1.02, "C–H": 1.08, "C–N": 1.16, "C–C": 1.37, "C–Br": 1.91}, "neighbours": {"C1": "2 C at 1.39 and 1.40 Å (122° apart) and 1 Br at 1.91 Å", "C2, C4, C5, C7, C8, C12, C13 and C14": "1 H at 1.08 to 1.09 Å and 2 C at 1.37 to 1.41 Å (C–C–C 119 to 122°)", "C3": "1 N at 1.16 Å and 1 C at 1.41 Å (N–C–C 177°)", "C6 and C9": "3 C at 1.40 to 1.45 Å", "C10": "1 H at 1.09 Å, 1 N at 1.29 Å and 1 C at 1.45 Å (N–C–C 119°)", "C11": "1 N at 1.37 Å and 2 C at 1.40 and 1.41 Å", "H1": "1 N at 1.02 Å, facing 1 N at 2.06 Å (N–H···N 160°)", "H2, H3, H4, H5, H6, H7, H8, H9 and H10": "1 C at 1.08 to 1.09 Å", "N1": "1 C at 1.29 Å and 1 N at 1.34 Å (C–N–N 118°)", "N2": "1 H at 1.02 Å, 1 N at 1.34 Å and 1 C at 1.37 Å (N–N–C 119°)", "N3": "1 C at 1.16 Å", "Br": "1 C at 1.91 Å"}, "lowest_mixture_of_other_formulas": [{"formula": "C", "share_of_atoms": 0.5}, {"formula": "NH3", "space_group": "P2_13", "share_of_atoms": 0.286, "formation_energy_eV_per_atom": -0.365, "structure_is_from": "the Materials Project"}, {"formula": "NH4Br", "space_group": "P-43m", "share_of_atoms": 0.214, "formation_energy_eV_per_atom": -0.6, "structure_is_from": "the Materials Project"}], "energy_above_that_mixture_meV_per_atom": 311}, "structure": {"cell": {"a": 4.089, "b": 20.8, "c": 14.17, "beta": 94.65}, "sites": [["C", "4a", 0, 0.0133, 0], ["C", "4a", 0.0024, 0.1431, 0.771], ["C", "4a", 0.0261, 0.2433, 0.4145], ["C", "4a", 0.1621, 0.0863, 0.1597], ["C", "4a", 0.1839, 0.2726, 0.765], ["C", "4a", 0.2019, 0.0144, 0.5737], ["C", "4a", 0.214, 0.1685, 0.8416], ["C", "4a", 0.2755, 0.0239, 0.1544], ["C", "4a", 0.3083, 0.2333, 0.8401], ["C", "4a", 0.3319, 0.079, 0.5681], ["C", "4a", 0.3757, 0.3175, 0.1963], ["C", "4a", 0.3843, 0.4243, 0.5045], ["C", "4a", 0.4676, 0.3872, 0.5843], ["C", "4a", 0.4715, 0.2526, 0.1938], ["H", "4a", 0.0524, 0.3113, 0.0752], ["H", "4a", 0.2259, 0.1143, 0.2231], ["H", "4a", 0.2544, 0.3228, 0.7633], ["H", "4a", 0.2329, 0.4048, 0.4452], ["H", "4a", 0.2438, 0.1095, 0.509], ["H", "4a", 0.3055, 0.1383, 0.9001], ["H", "4a", 0.3756, 0.2223, 0.1357], ["H", "4a", 0.3773, 0.3382, 0.5869], ["H", "4a", 0.4269, 0.0028, 0.2126], ["H", "4a", 0.4307, 0.4069, 0.2723], ["N", "4a", 0.0476, 0.4014, 0.133], ["N", "4a", 0.1583, 0.3411, 0.1264], ["N", "4a", 0.207, 0.2269, 0.4773], ["Br", "4a", 0.3731, 0.4659, 0.8875]], "relaxed_in": "r²SCAN+rVV10", "before_relaxation": {"source": "a measured one from the Crystallography Open Database", "space_group": "Cc", "cell": {"a": 4.202, "b": 21.041, "c": 14.38, "beta": 96.25}, "sites": [["C", "4a", 0, 0.0116, 0], ["C", "4a", 0.0019, 0.1422, 0.769], ["C", "4a", 0.0328, 0.2459, 0.4125], ["C", "4a", 0.162, 0.0836, 0.1575], ["C", "4a", 0.1844, 0.2693, 0.7645], ["C", "4a", 0.2011, 0.015, 0.5728], ["C", "4a", 0.2151, 0.1672, 0.8392], ["C", "4a", 0.2753, 0.0227, 0.1521], ["C", "4a", 0.3085, 0.2306, 0.838], ["C", "4a", 0.3302, 0.0795, 0.5677], ["C", "4a", 0.3755, 0.3187, 0.1954], ["C", "4a", 0.3843, 0.4266, 0.5054], ["C", "4a", 0.4671, 0.3909, 0.5836], ["C", "4a", 0.4713, 0.2548, 0.1938], ["H", "4a", 0.0768, 0.3189, 0.0878], ["H", "4a", 0.218, 0.1083, 0.2122], ["H", "4a", 0.2469, 0.3126, 0.763], ["H", "4a", 0.2477, 0.4093, 0.4547], ["H", "4a", 0.2541, 0.1071, 0.518], ["H", "4a", 0.2999, 0.1406, 0.8892], ["H", "4a", 0.3887, 0.2281, 0.1436], ["H", "4a", 0.3903, 0.3486, 0.5871], ["H", "4a", 0.408, 0.0057, 0.2039], ["H", "4a", 0.4413, 0.4013, 0.2705], ["N", "4a", 0.0478, 0.4019, 0.1317], ["N", "4a", 0.1601, 0.3418, 0.1256], ["N", "4a", 0.2126, 0.2294, 0.4737], ["Br", "4a", 0.3751, 0.465, 0.8887]]}}, "measured": ["Measured at 173 K: a = 4.202 Å, b = 21.041 Å, c = 14.380 Å and β = 96.25° (Ojala et al., Acta Crystallographica B, 2007; COD 2102825). The relaxed volume is 5.0% smaller. In the measured cell, the relaxed fractional coordinates put every atom but H within 0.08 Å of its measured place, and every H within 0.27 Å. A measured place of H is often rough, above all where it was found with X-rays, which hardly see H and put it too near the atom that it is bonded to."], "notes_on_the_results": {"notes": ["DFT reaches this structure both by itself and after a learned potential has taken the relaxation's first steps. No distortion of lower symmetry was looked for, except any that an order of spins or orbitals brings, so the crystal may be unstable against one.", "The strongest bonds, judged by their lengths, form separate C₁₄H₁₀N₃Br groups, and the shortest contact between those is H–H at 2.02 Å. Between atoms other than H it is N–N at 3.04 Å.", "No moments survive from a start with parallel spins.", "The band gap is indirect, from a point near k = (0.5, 0, −0.33) to a point near k = (0.08, 0.02, 0.33). The least direct gap lies at the zone-boundary point k = (0.5, 0.5, −0.5). Here k is in the reciprocal axes of the conventional cell."]}, "run_times": {"relaxation_and_ground_state": ["The learned potential PET-MAD, first guess at the structure, which DFT may not use (56 atoms): 28 s on 4 vCPUs (Intel Xeon).", "r²SCAN+rVV10 single point, 2 runs (56 atoms, 20 k-points, spin-polarised): 27 to 36 s each on 16 vCPUs (Intel Xeon).", "r²SCAN+rVV10 relaxation, 5 runs (56 atoms): from 20 s (10 k-points, 9 steps) to 63 s (20 k-points, 14 steps) on 16 vCPUs (Intel Xeon), summing to 3.2 min.", "r²SCAN+rVV10 single point with band energies, 3 runs (56 atoms, 20 k-points): from 25 s (bands at 17 k-points) to 40 s (bands at 69 k-points) on 16 vCPUs (Intel Xeon), summing to 1.7 min.", "Together these used 96 vCPU-minutes."]}}